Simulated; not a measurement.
{"property": "XPS core-level shifts at a defect", "host": "monoclinic ZrO₂", "formula": "ZrO2", "space_group": "P2_1/c", "defect": "Sb on a site of Zr", "symbol": "Sb_Zr(+1)", "charge": 1, "series": ["Core-level shifts of the host's atoms around a guest on a site of Zr in monoclinic ZrO₂"], "method": "Every value is calculated by DFT, and not measured, in the plane-wave PAW program VASP 6.6.1. The cell has 144 sites, on a lattice from r²SCAN in our DFT code, with one mean-value k-point, a cutoff of 410 eV and the PAW files O, Sb_d_GW and Zr_sv. The start is the lowest state of this charge in an earlier search of many sites, shapes and spins, in r²SCAN and HSE06. Its relaxation is in the meta-GGA r²SCAN, as a closed shell. That state's bonds, charges and core levels are used to choose at most three atoms, within 5.5 Å of the defect. On that structure, r²SCAN, the screened hybrid HSE06 and the GGA PBEsol give each one's binding energy as the difference of two total energies (ΔSCF), without and with a whole core hole. Its electron leaves the cell, the valence electrons relax, and the atoms and the other core electrons are held. The hole has no spin, and there is no spin–orbit coupling. Such an energy holds a constant of the PAW file, so only its shift is given, from a reference in the same supercell. Our own code aligns each cell with the perfect one by its far atoms' core levels, and takes out the potential of a charged defect's images, as Kumagai and Oba's point charges (Phys. Rev. B 89, 195205) in the crystal's calculated static permittivity. Bader charges are from critic2, with the smooth valence density summed in the whole density's basins, so they can differ from all-electron ones. The warm-ups start from neutral atoms' density, which in a charged cell draws a harmless warning from VASP's mixer (BRMIX).", "definitions": "A positive shift is to a higher binding energy. It's that between two peaks of one sample, with one Fermi level, in the limit of few defects. A defect that moves the Fermi level also moves all the peaks together, which isn't counted. A charged defect's own potential is counted, with no screening by free carriers or by a nearby defect of the other sign. The initial-state part is from the Kohn–Sham core level in the ground state, and the screening part is the rest, which is negative where the electrons screen the hole better than at the reference. The final state is the one that an SCF with a closed shell reached, and there are no satellites, widths or intensities. Few atoms lie beside a dilute defect, so a shift doesn't show that its peak could be seen. A small v is a vacancy.", "lab_check": "This method missed its lab check, whose mark was a mean miss of 25%. On 36 shifts of a host's atom with one or two known bonds changed, r²SCAN's mean miss was 0.63 eV, or 56% of the measured shifts' mean size (59% in HSE06 and 52% in PBEsol). Of the 34 that were measured at 0.3 eV or more, it gave 33 the right sign and 1 almost no shift, but it gave the smaller shift of Si–H in silicon the wrong sign. All are lines of O, C, Si, Ge or As, so no metal's line was checked, and none was measured at a lone defect in a bulk crystal. They are of the same bond at a surface, at an interface or in a film, where its strain, screening and charge differ. Our shift was too large in 13 of the 14 where our defect was charged (mostly O–H), and too small in 15 of the 22 where it was neutral. On 6 shifts between two forms of a guest, mostly in heavily doped or implanted samples, r²SCAN's mean miss was 2.55 eV (89%), with every sign right. Most of that miss is from two shifts in SiO₂ between forms of opposite charge, which it made about 2.5 times too large.", "known_error": "In our tests in r²SCAN, a cell about twice as large moved 35 shifts at 16 charged defects by a mean 0.02 eV (1.5% of their mean size) and at most 0.08, and 12 shifts at 6 neutral ones by a mean 0.04 eV (6%) and at most 0.15, at a deep defect in silicon. A cutoff of 600 eV with harder PAW files for the light elements moved 20 shifts by a mean 0.01 eV (0.7%). Like atoms' core levels in the perfect cells differ by up to 0.04 eV, and mostly by under 0.01, so a shift of under 0.1 eV means little. Searching 47 defects again, with three times the random moves, found a state that was over 0.1 eV lower at 5 of their 154 stable charges (3%), all in oxides.", "notes": ["Sb's own line isn't given, as this defect is the reference for Sb's other forms in this crystal."], "lines": [{"line": "O 1s", "atom": "O4", "which": "the O whose bonds the defect changes most, or one of several such, which is on or near a site of its own, 2.0 Å from the nearest part of the defect", "neighbours_in_r²SCAN": "1 Sb at 2.03 Å and 3 Zr at 2.26 to 2.45 Å", "Bader_charge_in_r²SCAN_e": -1.31, "against": "the line of O on the same kind of site in the perfect crystal", "shift_eV": {"r²SCAN": 0.63, "HSE06": 0.64, "PBEsol": 0.57}, "shift_from_the_mean_line_of_all_its_sites_eV": {"r²SCAN": 0.85, "HSE06": 0.89, "PBEsol": 0.79}, "agreement_between_methods": "The three methods agree on the sign. They span 0.07 eV, or 11% of their mean size.", "parts_in_r²SCAN_eV": {"initial_state": 0.77, "screening": -0.14}, "alignment_and_images_included_in_r²SCAN_eV": 0.13, "reference_sites_in_r²SCAN": [{"is_this_atom's": true, "share": 0.5, "neighbours": "4 Zr at 2.15 to 2.27 Å", "Bader_charge_e": -1.36, "shift_from_the_mean_eV": 0.22}, {"share": 0.5, "neighbours": "3 Zr at 2.05 to 2.16 Å", "Bader_charge_e": -1.3, "shift_from_the_mean_eV": -0.22}]}, {"line": "Zr 3d", "atom": "Zr17", "which": "of the Zr at and around the defect, the one with the largest initial-state shift, which is on or near a site of its own, 3.9 Å from the nearest part of the defect", "neighbours_in_r²SCAN": "7 O at 2.04 to 2.26 Å", "Bader_charge_in_r²SCAN_e": 2.67, "against": "the line of Zr in the perfect crystal", "shift_eV": {"r²SCAN": 0.33, "HSE06": 0.35, "PBEsol": 0.31}, "agreement_between_methods": "The three methods agree on the sign. They span 0.04 eV, or 12% of their mean size.", "parts_in_r²SCAN_eV": {"initial_state": 0.35, "screening": -0.02}, "alignment_and_images_included_in_r²SCAN_eV": 0.12, "reference_sites_in_r²SCAN": [{"neighbours": "7 O at 2.05 to 2.27 Å", "Bader_charge_e": 2.66}]}, {"line": "O 1s", "atom": "O8", "which": "of the O at and around the defect, the one with the largest negative initial-state shift, which is on or near a site of its own, 2.6 Å from the nearest part of the defect", "neighbours_in_r²SCAN": "3 Zr at 2.10 to 2.18 Å and 1 Sb at 2.62 Å", "Bader_charge_in_r²SCAN_e": -1.32, "against": "the line of O on the same kind of site in the perfect crystal", "shift_eV": {"r²SCAN": -0.29, "HSE06": -0.31, "PBEsol": -0.27}, "shift_from_the_mean_line_of_all_its_sites_eV": {"r²SCAN": -0.07, "HSE06": -0.06, "PBEsol": -0.05}, "agreement_between_methods": "The three methods agree on the sign. They span 0.04 eV, or 14% of their mean size.", "parts_in_r²SCAN_eV": {"initial_state": -0.25, "screening": -0.04}, "alignment_and_images_included_in_r²SCAN_eV": 0.13, "reference_sites_in_r²SCAN": [{"is_this_atom's": true, "share": 0.5, "neighbours": "4 Zr at 2.15 to 2.27 Å", "Bader_charge_e": -1.36, "shift_from_the_mean_eV": 0.22}, {"share": 0.5, "neighbours": "3 Zr at 2.05 to 2.16 Å", "Bader_charge_e": -1.3, "shift_from_the_mean_eV": -0.22}]}], "structure_in_r²SCAN": {"shape": "One Sb lies on a 7-fold site of Zr, with 6 O at 1.96 to 2.10 Å.", "largest_force_eV_per_Å": 0.03, "triplet_above_the_closed_shell_at_this_structure_and_k_point_eV": 3.75, "nearest_and_most_shifted_atoms": {"columns": "atom, x, y and z (Å from the defect's middle), Bader charge (e), and initial-state shift (eV; O 1s and Zr 3d) from its own site in the perfect crystal, or for one of the defect's own atoms from its reference", "rows": ["Sb1 0.000 0.000 0.000 +3.01 –", "O2 1.654 1.042 0.187 -1.29 +0.65", "O3 1.028 -1.467 -0.843 -1.29 +0.69", "O4 -0.693 1.228 -1.454 -1.31 +0.77", "O5 0.713 -0.710 1.764 -1.30 +0.56", "O6 -1.533 -1.123 0.742 -1.32 +0.65", "O7 -1.072 1.441 1.080 -1.34 +0.57", "O8 -1.303 -1.244 -1.905 -1.32 -0.25", "Zr9 2.490 0.376 2.116 +2.66 +0.17", "Zr10 -0.478 -2.279 2.497 +2.67 +0.27", "Zr11 -2.310 2.525 -0.552 +2.66 +0.21", "Zr12 -2.755 0.369 2.089 +2.66 +0.20", "Zr13 -2.297 -2.688 -0.600 +2.67 +0.09", "O14 1.244 1.853 2.810 -1.30 +0.14", "Zr15 0.327 -2.231 -2.797 +2.66 +0.03", "O16 -3.487 1.041 0.196 -1.30 +0.21", "Zr17 2.827 -2.663 -0.544 +2.67 +0.35"]}, "primitive_cell_Å": ["5.1534 0.0000 -0.0098", "0.0000 5.2249 0.0000", "-0.8617 0.0000 5.2606"], "supercell_matrix": [[-1, -2, -1], [1, -2, 1], [-2, 1, 1]], "nearest_image_Å": 12.5}, "run_times": ["r²SCAN relaxation in VASP, with core levels and a triplet's single point (144 atoms): 1,270 s on 16 vCPUs (AMD EPYC).", "r²SCAN relaxation of the perfect cell in VASP, with core levels and Bader charges (144 atoms): 405 s on 16 vCPUs (AMD EPYC).", "r²SCAN single point in VASP, and its Bader charges in critic2, 2 runs (144 atoms): 280 to 312 s each on 16 vCPUs (AMD EPYC).", "r²SCAN single points without a core hole and with each, in VASP, from a semilocal warm-up, 3 runs (144 atoms): 577 to 1,046 s each on 16 vCPUs (AMD EPYC).", "HSE06 single point without a core hole, in VASP, from a semilocal warm-up, 2 runs (144 atoms): 1,096 to 1,351 s each on 16 vCPUs (AMD EPYC, Intel Xeon).", "HSE06 single point with a core hole, in VASP, from a semilocal warm-up, 6 runs (144 atoms): 1,046 to 1,789 s each on 16 vCPUs (AMD EPYC, Intel Xeon).", "PBEsol single points without a core hole and with each, in VASP, from a semilocal warm-up, 3 runs (144 atoms): 239 to 569 s each on 16 vCPUs (AMD EPYC, Intel Xeon).", "PBEsol single point without a core hole, in VASP, from a semilocal warm-up (144 atoms): 140 s on 16 vCPUs (AMD EPYC)."]}